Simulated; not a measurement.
{"formula": "Sr3Pd3Ag", "space_group": "Cmcm", "property": "relaxed structure and formation energy", "method": {"name": "r²SCAN", "program": "dft", "known_error": "On alloys and other crystals with few anions or none in our tests, it missed measured formation enthalpies by 0.05 eV per atom and volumes by 1.5% on average. Its competing phases and elements may have used any of our builds. Put on one zero, their energies agreed within 0.13 meV per atom in nine of ten, but about one magnetic run in fifty ended in another state."}, "notes": ["A learned potential took the relaxation's first steps, and DFT finished it. No distortion of lower symmetry was looked for, except any that an order of spins or orbitals brings, so the crystal may be unstable against one.", "The hull is built from a list of measured and predicted phases of these elements, in the same method. Most of those were relaxed by a learned potential and then loosely by DFT, which in a few left the potential's cell as it was.", "In our tests the cohesive energies of 22 transition metals missed by 0.4 eV per atom on average, and a compound carries its elements' errors in proportion.", "The states at the Fermi level are averaged over about 0.1 eV.", "A label such as Sr1 counts that element's sites, in the structure's order.", "The formation energy is relative to fcc Sr (ferromagnetic in r²SCAN, unlike the real metal; the moments lower that metal by about 8 meV per Sr atom), fcc Pd (ferromagnetic in r²SCAN, unlike the real metal; the moments lower that metal by about 10 meV per Pd atom) and fcc Ag.", "Our list of phases has no other structure of this formula, so none was compared."], "structure": {"cell": {"a": 4.524, "b": 10.862, "c": 14.481}, "sites": [["Sr", "4c", 0, 0.0106, 0.25], ["Sr", "8f", 0, 0.292, 0.1017], ["Pd", "4c", 0, 0.7125, 0.25], ["Pd", "8f", 0, 0.4187, 0.5893], ["Ag", "4a", 0, 0, 0]], "relaxed_in": "r²SCAN", "before_relaxation": {"source": "a calculated one from the Alexandria database", "space_group": "Cmcm", "cell": {"a": 4.566, "b": 10.943, "c": 14.592}, "sites": [["Sr", "4c", 0, 0.0116, 0.25], ["Sr", "8f", 0, 0.2932, 0.1018], ["Pd", "4c", 0, 0.7161, 0.25], ["Pd", "8f", 0, 0.4173, 0.5903], ["Ag", "4a", 0, 0, 0]]}}, "values": {"formation_energy_eV_per_atom": -0.552, "energy_above_hull_meV_per_atom": 14, "cohesive_energy_eV_per_atom": 3.49, "band_gap_eV": 0.0, "states_at_fermi_level_per_eV_per_atom": 0.39, "unenhanced_sommerfeld_coefficient_mJ_per_K2_per_mol_of_atoms": 0.92, "density_g_per_cm3": 6.44, "volume_Å3_per_atom": 25.42, "magnetic_order": "none", "dimensions_of_bonding": 3, "is_polar": false, "nearest_neighbours_Å": {"Pd–Pd": 2.73, "Pd–Ag": 2.75, "Sr–Pd": 3.09}, "neighbours": {"Sr1": "7 Pd (2 at 3.15, 1 at 3.24 and 4 at 3.34 Å), 2 Ag at 3.62 Å and 6 Sr (2 at 3.74 and 4 at 3.92 Å)", "Sr2": "6 Pd at 3.09 to 3.24 Å, 3 Ag (1 at 3.50 and 2 at 3.52 Å) and 5 Sr (1 at 3.74, 2 at 3.83 and 2 at 3.92 Å)", "Pd1": "2 Pd at 2.73 Å (117° apart) and 7 Sr (2 at 3.15 and 5 at 3.24 Å)", "Pd2": "2 Pd at 2.73 and 3.13 Å, 2 Ag at 2.75 Å and 6 Sr at 3.09 to 3.34 Å", "Ag": "4 Pd at 2.75 Å and 8 Sr (2 at 3.50, 4 at 3.52 and 2 at 3.62 Å) [icosahedron]"}, "lowest_mixture_of_other_formulas": [{"formula": "Sr2Pd2Ag", "space_group": "Immm", "share_of_atoms": 0.714, "formation_energy_eV_per_atom": -0.55, "structure_is_by_analogy": true}, {"formula": "SrPd", "space_group": "Cmcm", "share_of_atoms": 0.286, "formation_energy_eV_per_atom": -0.606, "structure_is_from": "the Materials Project"}], "energy_above_that_mixture_meV_per_atom": 14}, "notes_on_the_results": {"notes": ["The relaxed crystal is itself among the listed phases, one from Alexandria.", "No lower state came from starting with parallel spins."]}, "run_times": {"relaxation_and_ground_state": ["The learned potential PET-MAD, first guess at the structure, which DFT may not use (14 atoms): 9 s on 4 vCPUs (AMD EPYC).", "r²SCAN single point, 2 runs (14 atoms): 15 s (96 k-points, light settings) and 28 s (30 k-points, spin-polarised) on 4 vCPUs (AMD EPYC).", "r²SCAN single point, 3 runs (14 atoms): from 11 s (96 k-points, spin-polarised, light settings) to 15 s (288 k-points) on 16 vCPUs (AMD EPYC), summing to 39 s.", "r²SCAN relaxation, 2 runs (14 atoms, 4 steps): 16 s (120 k-points) and 22 s (288 k-points) on 16 vCPUs (AMD EPYC).", "r²SCAN single point with band energies (14 atoms, 180 k-points, bands at 150 k-points): 23 s on 16 vCPUs (AMD EPYC).", "Together these used 30 vCPU-minutes."]}}